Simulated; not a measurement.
{"formula": "Mg2TiO4", "space_group": "Fd-3m", "property": "point defect", "of": {"defect": "Pr on Mg's site"}, "method": {"name": "r²SCAN supercell at one k-point, searched from several starting structures in PBEsol, corrected for its size, and set against HSE06's band edges, with the 4f electrons of Pr held in the core, as many as Pr³⁺ has", "program": "VASP 6.6.1, with our DFT code for the band edges and the permittivity, and pydefect 0.10.1 for the correction", "known_error": "This sort of defect wasn't checked systematically, but donors' levels deeper than 0.1 eV were 0.4 eV from measured ones on average, and anion vacancies' 0.6 eV; any level at which the 4f shell of Pr gains or loses an electron is missing, and so is any charge that needs one; formation energies were 0.5 eV off for Schottky and Frenkel pairs, nearly all in halides, and a like calculation of neutral oxygen vacancies was 0.8 eV off."}, "notes": ["The competing phases have Pr only as trivalent, so a real phase with another valence could raise the defect's least cost.", "The 4f electrons of Pr are held in the core, so any band edge, level or trapping that they would bring is left out.", "Each charge's spin was chosen at a k-point that splits degenerate levels, and in PBEsol unless another came close there, so a higher one may be the true one. Only the nearest neighbours are listed, so longer bonds may be left out. In such a compound of Ti, HSE06's gap may be too wide as well as too narrow, and the levels' depths err with it. The edges' error also passes into the formation energies of charged states, and of those with a shallow or localised carrier.", "The remaining notes are on the crystal's structure and ground state.", "In a wide-gap oxide of Ti, V, Nb, Ta, Mo or W, the gap in r²SCAN is typically 0 to 15% below the measured edge of absorption, by our tests."], "caution": "Some of these results are doubtful; see the notes after them.", "structure": {"origin_choice": 2, "cell": {"a": 8.378}, "sites": [["Mg", "16c", 0, 0, 0], ["Ti", "8b", 0.375, 0.375, 0.375], ["O", "32e", 0.2482, 0.2482, 0.2482]], "relaxed_in": "r²SCAN", "starting_structure": "a calculated one from the Open Quantum Materials Database"}, "values": {"host_band_gap_eV": 6.3, "stable_charges": [1, 0], "further_charges_may_be_stable": true, "transition_levels": [{"charges": "+1/0", "above_valence_band_eV": 5.21, "below_conduction_band_eV": 1.09}], "formation_energy_with_fermi_level_at_valence_band_top_eV": {"+1": -1.33, "0": 3.88}, "formation_energy_with_fermi_level_in_mid_gap_eV": 1.82, "growth_for_these_energies": {"favours_the_defect": "most", "chemical_potentials_from_elements_at_0_K_eV": {"Pr": -2.61, "Mg": -1.42}, "in_equilibrium_with": ["solid MgO from the Materials Project", "solid MgTiO₃ from the Materials Project", "solid PrTi₂O₅ (structure by analogy)"]}, "unpaired_electrons_outside_4f_shells": {"+1": 0, "0": 1}, "capture_of_a_carrier": {"charge_before": 0, "captures": "hole", "zero_phonon_line_eV": 5.21, "relaxation_energy_eV": 0.81, "mean_phonon_energy_meV": 73, "huang_rhys_factor": 11.1, "classical_barrier_to_nonradiative_capture_eV": 6.0, "emission_peak_if_radiative_eV": 4.4, "emission_width_at_300_K_eV": 0.61}}, "ground_state": {"method": "r²SCAN", "program": "our DFT code", "energy_above_hull_meV_per_atom": 0, "magnetic_order": "none"}, "notes_on_the_results": {"notes": ["Charges from +1 to −3 were calculated, in a supercell of 84 atoms whose images lie 10.3 Å apart. There, at one mean-value k-point, away from Γ, VASP relaxed 20 defect structures with PBEsol, and then, with r²SCAN, the best at each charge that the defect held. A relaxation stops, often at its first step in the second functional, once it is predicted to gain under 4 meV more in the first or 8 meV in the second, and that gain is counted. One that runs out of steps may have up to 50 meV left. The size correction (after Kumagai and Oba) uses a static permittivity of 9.6.", "Aligned by the mean electrostatic potential, HSE06's valence-band top lies 0.76 eV below r²SCAN's, and its conduction-band bottom 0.56 eV above r²SCAN's, whose gap is 4.97 eV with the supercell's settings. Unless it is said below, a deep level stays put while those edges move, so its depth changes by that edge's shift.", "At a charge of +1, it has 6 O at 2.32 Å, where Mg had 6 O at 2.08 Å. At a charge of 0, with one unpaired electron and 77% of the atoms' spin on two Ti, it has 6 O at 2.27 to 2.41 Å, where Mg had 6 O at 2.08 Å. At a charge of −1, with two unpaired electrons and 84% of the atoms' spin on six Ti, it has 6 O at 2.33 Å, where Mg had 6 O at 2.08 Å. At a charge of −2, with one unpaired electron and 87% of the atoms' spin on four Ti, it has 6 O at 2.28 to 2.44 Å, where Mg had 6 O at 2.08 Å, and lies 0.4 Å off the site.", "At a charge of 0 the defect can capture a hole from the valence-band top, which frees 5.21 eV. The atoms then move, by 3.1 amu^½ Å in mass-weighted distance, and give 0.81 eV to phonons, so the emission peaks at 4.40 eV. Of that relaxation, 0.29 eV is the correction for the cell's size, mostly for the ions' polarisation beyond it. The motion and its forces are only those within the cell. By the forces that set off that motion, the phonons' mean energy is 73 meV, and so the Huang–Rhys factor is 11. That makes the band 0.57 eV wide at half its height in the cold, and 0.61 eV at 300 K. The two states' parabolas cross 6.0 eV up, which is the classical barrier to capture without light. Any error in HSE06's gap passes into these energies. Stiff modes rule the phonons' mean energy, so the Huang–Rhys factor is a lower bound. This isn't the light of a transition within Pr's own d or f shells, which wasn't calculated. The hole is taken from its band's edge, though by this method it first traps itself in this crystal, by 0.57 eV, which would lower the zero-phonon line by as much. In our tests in GaN, this method's emission peaks were 0.15 to 0.9 eV too low.", "At a charge of −2 the last electron lies on the host, is repelled by the defect, and is bound by less than the conduction-band bottom moves from r²SCAN to HSE06, so that charge isn't counted. At a charge of −1, but for the move of the conduction-band bottom to HSE06's, electrons are bound hardly more deeply than in the perfect crystal, if at all, and may lie on the host. So that charge isn't counted. Whether a charge more negative than 0 is stable isn't known, since that turns on an energy that this method can't give.", "These numbers aren't settled, and are only for information. With the Fermi level at the valence-band top, the formation energy came out at 9.59 eV at a charge of −1, 15.35 eV at −2 and 23.18 eV at −3. Counted from the valence-band top, the runs put the level (0/−1) at 5.71 eV and the level (−1/−2) at 5.76 eV.", "O₂ is taken as no richer than at 1000 K and 1 bar, and all else is at 0 K. With the Fermi level less than 1.33 eV above the valence-band top its energy is below zero, so it would form until it had pushed the Fermi level back."]}, "run_times": {"this_property": ["Our DFT code, r²SCAN single point (14 atoms, 4×4×4 k-mesh): 5 s on 4 vCPUs (AMD EPYC).", "Our DFT code, HSE06 single point with band energies (14 atoms, 4×4×4 k-mesh, bands at 1 k-point): 31 s on 16 vCPUs (AMD EPYC).", "Our DFT code, r²SCAN single point with band energies (14 atoms, 5×5×5 k-mesh, bands at 4 k-points): 9 s on 4 vCPUs (AMD EPYC).", "Our DFT code, r²SCAN DFPT Γ-point phonons, permittivity and Born charges with their ground state (14 atoms, 4×4×4 k-mesh, further k-points of its own for the field's response): 22 s on 16 vCPUs (AMD EPYC).", "pydefect, finite-size charge corrections, 24 runs: 2 to 4 s each on 4 vCPUs (AMD EPYC), summing to 60 s.", "Its runs, timed or not, include those on the perfect crystal, and any on an element, but not those behind its hull of competing phases."]}}